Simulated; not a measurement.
{"formula": "MgSnSb2", "space_group": "I-42d", "property": "lattice thermal conductivity", "of": {"temperature_K": 300}, "method": {"name": "the phonons' Boltzmann equation with three-phonon, four-phonon and isotope scattering, and wave-like tunnelling between branches, on forces from r²SCAN+rVV10", "program": "The DFT code, phono3py 4.13 and FourPhonon 1.3, with our own scripts for the force constants", "known_error": "In our test of r²SCAN near 300 K on 44 crystals that are bonded in three dimensions, it lay typically 13% above single crystals' measured values and 50% above polycrystals', and one in ten was off by a factor of 2."}, "notes": ["The crystal is taken as perfectly ordered, and any mixing of its elements on one kind of site, as in a solid solution, would usually lower the conductivity, and greatly if their masses differ widely.", "The conductivity is a mean over directions, for the perfect lattice as it is at 0 K, whether or not that survives to this temperature.", "The force constants were fitted to the forces in 140 randomly displaced supercells, with Born charges found by perturbation theory with r²SCAN.", "The strongest bonds set the cubic forces' share, which says little of a loosely held atom.", "The carriers' medians are weighted by the heat that each mode carries, and that of the free path needn't be the product of the other two. These medians follow whichever modes still carry the heat, so more scattering can raise them.", "Branches are counted from the lowest at each wavevector.", "The phonons' mesh has 1,210 wavevectors, and a listed mode's share of the heat is that of all its equivalent wavevectors together. The modes nearest Γ also stand for the longer waves that the mesh misses, so their shares, and those of the lowest frequencies, depend on the mesh. The four-phonon rates are sampled at random, so the lifetime and share of a mode that is scattered mostly that way can be far off.", "Tunnelling between branches is in the conductivity, and is left out of the shares of the heat and of the medians.", "The grains' walls are taken to scatter every phonon. The values by axis within one grain have the bulk crystal's tunnelling.", "Wavevectors q are in the reciprocal axes of the conventional cell.", "The values leave out spin–orbit coupling.", "The remaining notes are on the crystal's structure and ground state.", "Without spin–orbit coupling, a narrow gap in r²SCAN+rVV10 of a compound of Sb, Te, Hg or Tl can be too wide as well as too narrow.", "With spin–orbit coupling a gap in r²SCAN+rVV10 is usually too narrow, so it needn't be nearer the real one than the gap without."], "structure": {"cell": {"a": 6.538, "c": 12.842}, "sites": [["Mg", "4a", 0, 0, 0], ["Sn", "4b", 0, 0, 0.5], ["Sb", "8d", 0.249, 0.25, 0.125]], "relaxed_in": "r²SCAN+rVV10", "starting_structure": "a calculated one, made by putting other elements into a structure from the Materials Project or the Crystallography Open Database and relaxing it with the learned potential PET-OMat"}, "values": {"conductivity_W_per_m_K": 7.8, "conductivity_by_axis_W_per_m_K": {"a": 7.8, "b": 7.8, "c": 7.9}, "isotopically_pure_conductivity_W_per_m_K": 7.9, "conductivity_in_100_nm_grains_W_per_m_K": 2.9, "conductivity_by_axis_within_one_100_nm_grain_W_per_m_K": {"a": 2.9, "b": 2.9, "c": 2.8}, "frequency_below_which_heat_is_carried_in_100_nm_grains_cm-1": {"50%": 37, "90%": 79}, "percent_of_heat_by_the_lowest_three_branches_in_100_nm_grains": 60, "lattice_thermal_diffusivity_mm2_per_s": 6.8, "isochoric_heat_capacity_MJ_per_m3_K": 1.15, "heat_carriers": {"median_free_path_nm": 340, "median_speed_km_per_s": 1.8, "median_lifetime_ps": 150, "percent_of_heat_capacity_that_carries_half_the_heat": 0.64}, "frequency_below_which_heat_is_carried_cm-1": {"50%": 26, "90%": 56}, "percent_of_heat_by_frequency_cm-1": {"0 to 10": 5, "10 to 20": 29, "20 to 30": 29, "30 to 40": 20, "40 to 50": 5, "50 to 60": 4, "60 to 70": 3, "70 to 80": 1, "over 80": 4}, "percent_of_heat_by_branch": {"1": 31, "2": 34, "3": 19, "4": 3, "5": 2, "6": 2, "7 to 24": 9}, "modes_that_carry_the_most_heat": [{"branch": 1, "at": "q = (1/11, 0, 0)", "equivalent_wavevectors": 4, "frequency_cm-1": 9, "speed_km_per_s": 2.0, "lifetime_ps": 950, "percent_of_heat": 4.4}, {"branch": 2, "at": "q = (1/11, 0, 1/5)", "equivalent_wavevectors": 8, "frequency_cm-1": 15, "speed_km_per_s": 2.1, "lifetime_ps": 430, "percent_of_heat": 4.1}, {"branch": 3, "at": "q = (1/11, 0, 1/5)", "equivalent_wavevectors": 8, "frequency_cm-1": 26, "speed_km_per_s": 3.6, "lifetime_ps": 150, "percent_of_heat": 4.0}, {"branch": 2, "at": "q = (1/11, 0, 0)", "equivalent_wavevectors": 4, "frequency_cm-1": 11, "speed_km_per_s": 2.2, "lifetime_ps": 610, "percent_of_heat": 3.3}, {"branch": 3, "at": "q = (1/11, 0, 0)", "equivalent_wavevectors": 4, "frequency_cm-1": 16, "speed_km_per_s": 3.5, "lifetime_ps": 240, "percent_of_heat": 3.3}, {"branch": 3, "at": "q = (1/11, 1/11, 0)", "equivalent_wavevectors": 4, "frequency_cm-1": 25, "speed_km_per_s": 3.6, "lifetime_ps": 200, "percent_of_heat": 2.5}, {"branch": 3, "at": "q = (1/11, 1/11, 1/5)", "equivalent_wavevectors": 8, "frequency_cm-1": 33, "speed_km_per_s": 3.6, "lifetime_ps": 100, "percent_of_heat": 2.4}, {"branch": 2, "at": "q = (1/11, 1/11, 0)", "equivalent_wavevectors": 4, "frequency_cm-1": 15, "speed_km_per_s": 2.2, "lifetime_ps": 400, "percent_of_heat": 1.9}], "heat_capacity_weighted_anharmonic_linewidth_percent_of_frequency": 0.93, "cubic_forces_at_classical_thermal_displacements_percent_of_harmonic": 20, "four_phonon_percent_of_heat_carrying_phonons_scattering": 20, "tunnelling_percent_of_conductivity": 1}, "ground_state": {"method": "r²SCAN+rVV10", "program": "dft", "energy_above_hull_meV_per_atom": 22, "magnetic_order": "none"}, "notes_on_the_results": {"notes": ["The conductivity would be 27% higher without four-phonon scattering, and unchanged in the relaxation-time approximation.", "Our own correction for the longest sound waves, which phono3py's mesh samples poorly, gives 14% of the conductivity.", "By the fitted force constants, the lowest optical mode at Γ is 42 cm⁻¹, moving the atoms mostly perpendicular to c, with 67% of its kinetic energy on Sb and 24% on Sn; and the lowest mode of the waves that double the cell, at q = (1/2, 1/2, 0), is 32 cm⁻¹, moving the atoms mostly perpendicular to c, with 64% of its kinetic energy on Sb and 28% on Sn. Under 40 cm⁻¹ the fit can be off by tens of cm⁻¹, and can hide a weak instability.", "A separate calculation of its harmonic spectrum, by frozen waves, found no imaginary mode at its own wavevectors."]}, "run_times": {"this_property": ["Drawing of randomly displaced supercells: 1 s on 4 vCPUs (AMD EPYC).", "r²SCAN+rVV10 single point, 110 runs: from 8 s (32 atoms, 2×2×2 k-mesh) to 53 s (40 atoms, 9 k-points) on 16 vCPUs, summing to 28 min.", "r²SCAN+rVV10 single point, 34 runs: from 14 s (24 atoms, 6 k-points) to 29 s (24 atoms, 2×2×2 k-mesh) on 4 vCPUs (AMD EPYC), summing to 11 min.", "r²SCAN DFPT permittivity and Born charges with their ground state (8 atoms, 75 k-points, further k-points of its own for the field's response): 1.8 min on 4 vCPUs (Intel Xeon 6975P-C).", "phono3py and FourPhonon, phonon Boltzmann transport with three-phonon scattering and randomly sampled four-phonon processes, after a fit of force constants to given forces (8 atoms, 1,210 three-phonon q-points): 2.1 min on 16 vCPUs (AMD EPYC).", "Together these used 9.0 vCPU-hours."]}}